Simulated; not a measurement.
{"property": "binding of a point defect to a dislocation", "host": "ZnSe", "host_structure": "zinc-blende", "dislocation": "30° Shockley partial", "burgers_vector": "1/6⟨112⟩, 2.31 Å long", "line": "⟨110⟩", "glide_plane": "{111}", "core": "Se core", "form": "a bonding that the learned potential proposed", "defect": "interstitial Na", "series": ["Interstitials at the 30° Shockley partial (Se core) in ZnSe, by defect", "Interstitial Na at the dislocations of ZnSe, by dislocation"], "definition": "The defect's energy in the perfect crystal less that at its best place found at the core, each over the same cell without it, so that a positive value means attraction. The defect is defined by the atoms added and removed, and may take any shape. The main value has the Fermi level at the middle of each method's own gap, and on each side the charge that HSE06 makes stable there, among those found. The cores' own bands keep their filling.", "cell": "A periodic cell of 576 atoms, 16.0 Å long along the line, has two straight dislocations of opposite sign, joined by a ribbon of intrinsic stacking fault. Each lies 19 Å from the nearest other, and the cell was strained to cancel its mean stress, except along the line. The two cores are chemically unlike, and can carry opposite charges, which shifts each one's electrostatic potential. One dislocation takes the defect.", "method": "Plane-wave PAW DFT in our DFT code, at 0 K, with no vibrations or spin–orbit coupling. Every run has a cutoff of 330 eV (the middle of its fade, and below the program's default for many elements), with our DFT code's larger frozen core for Se, and Gaussian smearing of 0.01 eV. r²SCAN relaxed the structures, at its own lattice. The values in HSE06 and a dielectric-dependent r²SCAN hybrid (15.6% exact exchange, which is 1/ε∞ in r²SCAN) are single points on those. Each supercell's energy follows our DFT code's search for lower electronic states, magnetic ones included. The reference is a perfect supercell of 576 atoms with the same length along the line. Forces are under 0.02 eV/Å, at the k-point (¼, ¼, ¼). Charged cells have Kumagai and Oba's correction, with r²SCAN's static permittivity (a mean of 9.5), and the two cells are aligned by the potential at the atoms farthest from the cores. A charge counts only where our own test finds its carriers bound to the defect, and not spread through the cell or along a core. A carrier that only a hybrid's own relaxation would trap is missed.", "search": "At the core the learned potential PET-MAD made 96 relaxations, from unlike hollows and other places and from random leaps. At each charge of the main search another learned potential relaxed 76 starts. In 176 more in all, the interstitial had changed places with a near atom. DFT relaxed 16 structures: the lowest of those, and at other charges its own lowest. The perfect crystal was searched likewise, with 6 in DFT.", "known_errors": "This kind of calculation missed its small check against measurements. In Si, r²SCAN binds neutral O 44% and neutral B 90% more strongly than measured, and neutral Au 53% more weakly, though measurements average over sites. A weaker check of sites, mostly against images of nitride alloys, passed with 9 of 10: in eight cases in GaN, AlN and diamond (four from one experiment) r²SCAN puts the solute on the observed side of the core, as its size alone would, and in GaN it picks the dislocation that gathers more Al, but not the one that gathers more Mg. Binding energies in other hosts, and the charge levels, are unchecked. In 15 repeats, a cell with 1.8 times the atoms changed r²SCAN's binding by 0.025 eV (3%) on average, and by up to 0.08 eV (20%) for a charged dopant in GaAs. In 5, a longer line changed it by 0.016 eV (1%) on average. In 29 random cases, two searches from different seeds, one twice as wide and neither with exchanges of atoms, gave main values within 0.05 eV in 25. For a vacancy and an interstitial in SiC they differed by 0.6 and 0.7 eV (19 and 66%). In 6 cases the energy at some charge differed by over 0.1 eV, so the other charges and the levels are less sure. On 67 bindings in 14 semiconductors, r²SCAN in VASP differed by 0.024 eV (2%) on average, and at most by 0.18 eV (43%), for Cu in InP. That leaves out five in which VASP ended in another spin state, and those in which it gave no value. In 58 tests of r²SCAN, PBEsol and RPBE on small cells, these settings gave forces within 0.5% of those at 600 eV with the default cores.", "doubts": ["A charged defect's binding here includes the electrostatic potential of a charged line, which depends on the distance to the other core, and in a real crystal on its screening.", "Some of these results are doubtful; see the notes after them."], "charge": {"at_the_core": 1, "in_the_perfect_crystal": 1}, "binding_energy_eV": {"r²SCAN": 1.3, "HSE06": 1.33, "dielectric-dependent r²SCAN hybrid": 1.37}, "agreement": "All find attraction. They span 0.07 eV, or 5% of their mean size.", "by_charge": {"+3": {"r²SCAN at the core": "6 Se + 5 Zn at 2.83–3.43 Å, 0.0 μB, but not stable while the clean core is neutral, so the core itself may hold these carriers", "r²SCAN in the perfect crystal": "leaves holes in a band"}, "+2": {"r²SCAN at the core": "5 Se + 5 Zn at 2.79–3.37 Å, 1.0 μB, but not stable while the clean core is neutral, so the core itself may hold these carriers", "r²SCAN in the perfect crystal": "not calculated"}, "+1": {"r²SCAN at the core": "6 Se + 4 Zn at 2.75–3.26 Å, 0.0 μB", "r²SCAN in the perfect crystal": "4 Zn + 6 Se at 2.69–2.85 Å, 0.0 μB", "binding_eV": {"r²SCAN": 1.3, "HSE06": 1.33}}, "0": {"r²SCAN at the core": "leaves electrons in a band", "r²SCAN in the perfect crystal": "leaves electrons in a band"}, "−1": {"r²SCAN at the core": "leaves electrons in a band", "r²SCAN in the perfect crystal": "leaves electrons in a band"}}, "charge_levels": {"about": "Transitions between the charges that count, in eV above the perfect crystal's valence edge, so with no shallow, hydrogen-like ones. HSE06 has only the charges that r²SCAN makes stable, or nearly so, in or near its gap, at the core or in the crystal. The core's are given only within the window in which the clean core stays neutral, as judged by the clean array's bands and by opening or forming a bond to trap two carriers, with like trials of one. Here it's narrowed by a deeper trap, which separate runs found by relaxing a guest's charged form without the guest.", "r²SCAN": {"crystal's_gap": 1.88, "in_the_perfect_crystal": "none found", "window": [0.73, 1.77], "at_the_core": "none found", "binding_eV_with_the_Fermi_level_at_the_window's_ends": [1.3, 1.3]}, "HSE06": {"crystal's_gap": 2.42, "in_the_perfect_crystal": "none found", "window": [1.09, 2.31], "at_the_core": "none found", "binding_eV_with_the_Fermi_level_at_the_window's_ends": [1.33, 1.33]}}, "by_place": {"about": "r²SCAN's binding at each unlike place that it relaxed, with the charge +1 there and in the perfect crystal.", "columns": ["x from the core's middle (Å)", "y", "the clean site's volume (% over the crystal's)", "nearest atoms", "binding (eV)"], "rows": [[-2.4, 1.3, 2.3, "6 Se + 4 Zn at 2.75–3.26 Å", 1.3], [1.8, 1.0, 2.0, "5 Se + 4 Zn at 2.67–3.29 Å", 1.22], [1.7, 1.1, 2.3, "4 Se + 4 Zn at 2.64–3.02 Å", 1.17], [-1.8, -0.7, 0.4, "4 Se + 4 Zn at 2.61–3.14 Å", 0.93], [-2.9, -1.6, 0.8, "6 Se + 5 Zn at 2.63–3.20 Å", 0.91]]}, "structures_in_r²SCAN": {"about": "Of the main states. Atoms are given in Å from the guest, with z along the line, and at the core y normal to {111}. The crystal's nearest neighbours are 2.45 Å apart. An interstitial's clean site is the six nearest atoms of the clean cell. A Löwdin charge depends on its basis, and suits only a comparison of the two places.", "clean_core": {"period_ang": 8.01, "in_8.01_ang_of_line": {"rings_of_3_4_5_or_7_atoms": {"4": 1}, "atoms_without_their_four_usual_neighbours": {"Se bonded to 3 Zn": 2}}, "shortest_and_longest_bonds_ang": {"Zn–Se": [2.36, 2.58]}, "least_and_greatest_bond_angle_deg": [85, 134]}, "at_the_core": {"ang_from_the_core's_middle": 2.7, "side": "away from the extra half-plane (stretched)", "clean_site's_Voronoi_volume_percent_over_the_crystal's": 2.3, "electron's_potential_energy_at_the_clean_site_over_the_far_atoms'_eV": 0.59, "nearest_atoms": "6 Se + 4 Zn at 2.75–3.26 Å", "host_atoms_that_moved_over_0.3_bonds": 1, "Lowdin_charge_e": 0.61, "moment_added_to_the_cell_muB": 0.0, "charge_correction_eV": 0.08, "atoms": ["Na 0.00 0.00 0.00", "Se 0.45 -1.71 -2.11", "Se 0.52 -1.70 2.12", "Se 2.24 1.62 0.54", "Se -1.42 1.69 -1.77", "Zn -1.74 -0.86 2.10", "Zn -1.78 -0.85 -2.21", "Zn 2.65 -0.96 1.09", "Zn 1.01 2.47 -1.58", "Se -1.40 1.65 2.27", "Se -2.86 -1.56 -0.06", "Zn -2.59 2.51 0.26", "Zn 1.01 2.41 2.51", "Se 3.68 -1.64 -0.95", "Zn 1.71 -0.86 -3.93", "Zn 0.44 -4.05 1.65"]}, "in_the_perfect_crystal": {"nearest_atoms": "4 Zn + 6 Se at 2.69–2.85 Å", "host_atoms_that_moved_over_0.3_bonds": 0, "Lowdin_charge_e": 0.6, "moment_added_to_the_cell_muB": 0.0, "charge_correction_eV": 0.08, "atoms": ["Na 0.00 0.00 0.00", "Zn 1.27 -0.90 2.19", "Zn -2.54 -0.90 0.00", "Zn 1.27 -0.90 -2.19", "Zn 0.00 2.69 0.00", "Se -2.32 1.64 0.00", "Se -1.16 -1.64 2.01", "Se 1.16 1.64 2.01", "Se 1.16 1.64 -2.01", "Se -1.16 -1.64 -2.01", "Se 2.32 -1.64 0.00"]}}, "notes_on_the_results": {"doubts": ["Atoms over two bonds from the defect moved by up to 1.1 Å, so the core has shifted or been rebuilt, and the value holds for one defect in each 16 Å of line."]}, "run_times": ["r²SCAN relaxation of the host alone in the dipole's cell, with a search for lower electronic states, in our DFT code (576 atoms): 45 s on one H100.", "a search of a defect's sites and shapes, with the learned potential PET-MAD, 2 runs (576 atoms): 232 to 420 s each on 16 vCPUs (AMD EPYC).", "r²SCAN relaxation of the defect in the dipole's cell, with a search for lower electronic states, in our DFT code, 16 runs (577 atoms): 44 to 107 s each on one H100.", "relaxations with a learned potential, and not DFT, 13 runs (577 atoms): 4 to 22 s each on one shared H100.", "r²SCAN relaxation of the host after the guest has left, in the dipole's cell, with a search for lower electronic states, in our DFT code, 6 runs (576 atoms): 53 to 73 s each on one H100.", "HSE06 single point of the defect in the dipole's cell, with a search for lower electronic states, in our DFT code, 3 runs (577 atoms): 98 to 104 s each on one H100.", "HSE06 single point of the host alone in the dipole's cell, with a search for lower electronic states, in our DFT code (576 atoms): 102 s on one H100.", "r²SCAN relaxation of carriers that the clean core traps, in the dipole's cell, with a search for lower electronic states, in our DFT code, 7 runs (576 atoms): 47 to 299 s each on one H100.", "HSE06 single point of carriers that the clean core traps, in the dipole's cell, with a search for lower electronic states, in our DFT code, 3 runs (576 atoms): 99 to 110 s each on one H100.", "dielectric-dependent r²SCAN hybrid single point of the defect in the dipole's cell, with a search for lower electronic states, in our DFT code (577 atoms): 140 s on one H100.", "dielectric-dependent r²SCAN hybrid single point of the host alone in the dipole's cell, with a search for lower electronic states, in our DFT code (576 atoms): 134 s on one H100.", "r²SCAN relaxation of the host alone in the perfect supercell, with a search for lower electronic states, in our DFT code (576 atoms): 46 s on one H100.", "r²SCAN relaxation of the defect in the perfect supercell, with a search for lower electronic states, in our DFT code, 6 runs (577 atoms): 42 to 56 s each on one H100.", "HSE06 single point of the defect in the perfect supercell, with a search for lower electronic states, in our DFT code (577 atoms): 100 s on one H100.", "HSE06 single point of the host alone in the perfect supercell, with a search for lower electronic states, in our DFT code (576 atoms): 96 s on one H100.", "dielectric-dependent r²SCAN hybrid single point of the defect in the perfect supercell, with a search for lower electronic states, in our DFT code (577 atoms): 135 s on one H100.", "dielectric-dependent r²SCAN hybrid single point of the host alone in the perfect supercell, with a search for lower electronic states, in our DFT code (576 atoms): 143 s on one H100."]}